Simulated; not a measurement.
{"formula": "Mg14ZnNiO16", "space_group": "Pmmm", "property": "orbital make-up of the electronic states", "method": {"name": "r²SCAN+U (U = 2.4 eV on Ni), with Löwdin's projections of the states", "program": "our DFT code", "known_error": "In our tests on eleven compounds of Cr to Ni, VASP's U, which acts on other orbitals than our DFT code's, gave the d states 1 to 9 points more of the valence edge, in one made the lowest empty state another band's, and moved the d states' centre up by up to 0.4 eV and the anion's p down by up to 0.6 in the five where those were compared, while another choice of orbitals often changes a share by 10 to 60% of itself."}, "notes": ["Our DFT code projects the states on free atoms' orbitals, made orthogonal by Löwdin's method, and our own script averages over energy, so counts and shares are approximate.", "A shell's centre is the mean energy of the middle 80% of its filled states, over all its element's atoms, and its marks are the means around their 10% and 90% points. Its count includes its share of the bonds, so a formally empty shell has one too.", "What a shell has below the lowest energy that is counted, as in the 2s bands of N, O and F, is left out, so its count can be short.", "In our tests against measurement (in arXiv:1505.05245 and arXiv:2007.11150), r²SCAN put the d states of Zn and Cd 1.6 to 3.2 eV too high.", "Energies are from the valence-band top, and states are counted down to −12 eV, or −17 for Zn 3d. A shell may have gaps between its marks, so its centre is a mean and needn't be a level. Weight in a distant band can pull a mark far out, and the centre too.", "The U lowers the filled states of the shell that it acts on and raises the empty ones, so these figures depend on its size.", "The shares of the highest filled and the lowest empty state are means over any states that are degenerate with them. Those within 0.3 eV can differ, since a flatter band nearby can outweigh that state.", "The rest of the states lies in shells that aren't named, such as most elements' outer s, or in no orbital, as between the atoms. Most metals' empty p shells aren't projected on, so their neighbours' counts and shares take in part of that weight.", "The remaining notes are on the crystal's structure and ground state.", "In our tests on oxides of divalent Mn or Ni, the gap in r²SCAN with a U was mostly too narrow, by up to 1.8 eV.", "r²SCAN+U can choose the wrong magnetic order, or give one to a crystal that really has none."], "values": {"filled_shells": {"Zn 3d": {"electrons_per_atom": 9.9, "centre_eV": -4.85, "lower_mark_eV": -5.7, "upper_mark_eV": -2.6}, "Ni 3d": {"electrons_per_atom": 8.2, "centre_eV": -2.8, "lower_mark_eV": -5.3, "upper_mark_eV": -1.0}, "O 2p": {"electrons_per_atom": 5.5, "centre_eV": -2.72, "lower_mark_eV": -4.9, "upper_mark_eV": -1.3}}, "shares_within_0.3_eV_of_the_valence_band_top_percent": {"O 2p": 72, "Ni 3d": 15, "Zn 3d": 10, "the rest": 3}, "shares_within_0.3_eV_of_the_conduction_band_bottom_percent": {"Ni 3d": 81, "O 2p": 13, "the rest": 6}, "shares_of_the_highest_filled_state_percent": {"O 2p": 71, "Ni 3d": 15, "Zn 3d": 11, "the rest": 3}, "shares_of_the_lowest_empty_state_percent": {"Ni 3d": 79, "O 2p": 12, "the rest": 9}}, "structure": {"cell": {"a": 4.207, "b": 8.412, "c": 8.417}, "sites": [["Mg", "1a", 0, 0, 0], ["Mg", "1c", 0, 0, 0.5], ["Mg", "2o", 0.5, 0.2503, 0], ["Mg", "2p", 0.5, 0.2512, 0.5], ["Mg", "2s", 0.5, 0, 0.2501], ["Mg", "2t", 0.5, 0.5, 0.2511], ["Mg", "4u", 0, 0.2508, 0.2505], ["Zn", "1e", 0, 0.5, 0], ["Ni", "1g", 0, 0.5, 0.5], ["O", "1b", 0.5, 0, 0], ["O", "1d", 0.5, 0, 0.5], ["O", "1f", 0.5, 0.5, 0], ["O", "1h", 0.5, 0.5, 0.5], ["O", "2m", 0, 0.2473, 0], ["O", "2n", 0, 0.2487, 0.5], ["O", "2q", 0, 0, 0.2503], ["O", "2r", 0, 0.5, 0.2519], ["O", "4v", 0.5, 0.2508, 0.25]], "relaxed_in": "r²SCAN+U (U = 2.4 eV on Ni)", "starting_structure": "a calculated one from the Materials Project"}, "ground_state": {"method": "r²SCAN+U", "program": "our DFT code", "energy_above_hull_meV_per_atom": 6, "magnetic_order": "antiferromagnetic"}, "run_times": {"this_property": ["Our DFT code, r²SCAN+U single point with density of states (64 atoms, 48 k-points, 448-point k-mesh for the density of states, spin-polarised): 3.9 min on 16 vCPUs (AMD EPYC)."]}}